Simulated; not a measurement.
{"formula": "VAgGa", "space_group": "P4/nmm", "property": "magnetic ground state among collinear orders", "method": {"name": "r²SCAN", "program": "dft", "known_error": "On metals of V to Ni other than oxides and halides in our tests, it told rightly whether a magnet has a net moment or is an antiferromagnet in 82 of 96, made strong magnets' net moments 14% too large on average, and gave moments to 13 of 22 that have no magnetic order. Its competing phases and elements may have used any of our builds. Put on one zero, their energies agreed within 0.13 meV per atom in nine of ten, but about one magnetic run in fifty ended in another state."}, "notes": ["The moments are spins alone, and a site's is that within a sphere whose radius is about 0.4 of its atom's shortest bond.", "Plain r²SCAN's moments in the antiferromagnetic metals that we tested were about right where the measured ones are large, but 1 to 2 μB too high where those are about 2 μB or less. Plain r²SCAN also gives moments, small or large, to many metals that have no magnetic order."], "caution": "Some of these results are doubtful; see the notes after them.", "values": {"magnetic_order": "antiferromagnetic", "kind_of_order_is_decided_in_this_method": true, "net_moment_μB_per_formula_unit": 0.0, "site_moments_μB": {"V": [1.04, -1.04]}, "list_of_orders": [{"order": "the ground state's order (spins opposed in all of the V–V pairs at 2.49 Å and none at 8.47 Å)", "energy_meV_per_magnetic_atom": -5.0}, {"order": "spins opposed in all of the V–V pairs at 2.49 Å and all at 8.47 Å (0.5 μB on V)", "energy_meV_per_magnetic_atom": -2.6}, {"order": "no moments", "energy_meV_per_magnetic_atom": 0}]}, "structure": {"origin_choice": 2, "cell": {"a": 3.141, "c": 9.314}, "sites": [["V", "2c", 0.25, 0.25, 0.0654], ["Ag", "2c", 0.25, 0.25, 0.3959], ["Ga", "2c", 0.25, 0.25, 0.7777]], "relaxed_in": "r²SCAN", "starting_structure": "a calculated one from the Alexandria database"}, "ground_state": {"method": "r²SCAN", "program": "dft", "energy_above_hull_meV_per_atom": 88}, "notes_on_the_results": {"notes": ["By their coarse meshes of k-points, the list's energies can be several meV off.", "Spins are opposed in all of the V–V pairs at 2.53 Å and in none at 3.14 Å. The spins form (001) layers 1.2 to 8.1 Å apart, two up and two down. Only some starts reach its moments, and DFT often gives such a metal moments that the real one lacks, so this one's may not be real.", "This is the lowest state found from nine collinear starts. The list's distances and energies, per V, are from rougher runs with fewer k-points, on the structure relaxed from parallel spins. With the two compared states relaxed and with the full k-points, this state lies 4.2 meV per V below the state without moments."]}}